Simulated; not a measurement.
{"formula": "CuI", "space_group": "F-43m", "property": "the optical frequencies, with the atoms that move in each", "method": {"name": "lattice dynamics at Γ, starting from the crystal as relaxed in r²SCAN+rVV10", "program": "our DFT code", "run_in": "r²SCAN+rVV10", "as_run": ["Our DFT code calculated the vibrations at Γ from displacements in r²SCAN+rVV10, for the relaxed crystal."], "in_general": "The harmonic frequencies at the zone centre of the primitive cell are calculated in the ground state's own method and magnetic order, for a metal or an insulator. They leave out the longitudinal shift, anharmonicity and the rest of the zone, so they can't show that a crystal is stable. Against 15 or more crystals' measurements, r²SCAN's and HSE06's highest frequency was typically 2 or 3% off, more if soft. Our DFT code gives the force constants, or VASP the forces on displaced atoms, from which our own scripts take them. The scripts impose the crystal's symmetry and the acoustic sum rule, and find the modes."}, "notes": ["Our DFT code calculated the vibrations at Γ from displacements in r²SCAN+rVV10, for the relaxed crystal."], "values": {"lowest_optical_vibration_at_Γ_in_cm⁻¹": 138, "highest_vibration_at_Γ_without_the_longitudinal_shift_in_cm⁻¹": 138}, "structure": {"cell": {"a": 5.981}, "sites": [["Cu", "4a", 0, 0, 0], ["I", "4c", 0.25, 0.25, 0.25]], "relaxed_in": "r²SCAN+rVV10", "starting_structure": "a measured one from the Crystallography Open Database"}, "notes_on_the_results": {"notes": ["Optical vibrations at Γ in cm⁻¹: 138 (×3). Its kinetic energy is 67% Cu and 33% I. In a polar crystal these are the transverse frequencies.", "Each element's frequency in cm⁻¹, if one of its atoms moved in every primitive cell, all in step, with the other atoms held, as a root mean square over sites and directions: Cu 113 and I 80. The root mean square of all the frequencies at Γ, with the three acoustic ones as zero, is 98 cm⁻¹."]}, "run_times": {"this_calculation": ["Our DFT code, r²SCAN+rVV10 finite-difference Γ-point phonons with their ground state (2 atoms, 7×7×7 k-mesh): 17 s on 4 vCPUs (Intel Xeon)."]}}